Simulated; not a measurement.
{"material": "CuZn on InP(001)", "family": "metallic compounds on III–V and II–VI semiconductors", "design": {"semiconductor": "InP", "face": "(001)", "contact": "CuZn"}, "name": "CuZn on InP(001)", "semiconductor": "InP", "semiconductor_face": "(001)", "contact": "CuZn", "contact_structure": "relaxed from COD 9008814", "contact_space_group": "Pm-3m", "spin": "none, so any magnetic order is left out", "terminating_element": null, "segregated_element": null, "method": "Periodic cells of alternating semiconductor and contact, each with two interfaces and its own orientation of the contact, which takes the strain. The learned potential PET-MAD chose each cell's endings and arrangement. Our DFT code then relaxed all but the semiconductor's middle in r²SCAN (PAW, 480 eV). A barrier joins r²SCAN's Fermi level to the bulk's HSE06 band edges through the electrostatic potential in that middle, with spin–orbit coupling in the valence edge. It and the interface energy are means of the cell's two interfaces. The interface energy is against the bulk semiconductor and the strained contact, whose strain energy is the learned potential's, at the chemical potentials given, which are in the middle of any range that is left free, and against the pure element for any added atoms. That with no reservoir has each cell at the potentials that favour it least, of those that the two crystals allow. A relaxation has settled once its forces are under 0.12 eV/Å and the next step promises under 0.03 eV, or once they are under 0.35 eV/Å and two steps have gained under 0.03 eV.", "check_against_measurements": {"summary": "This method failed its comparison with measurements on such contacts. Against 47 published barriers of cleanly laid contacts on III–V crystals, nearly all pure metals and two on an antimony-covered face, it was 0.30 eV off (root mean square), and 0.19 eV too low on average. The difference between two contacts on one crystal was 0.22 eV off, which is worse than the 0.17 eV of predicting none, though the difference between two semiconductors under one metal did beat that. These compounds, the ordered alloys and interface energies are unchecked. So these values are this method's, and aren't known to be a real contact's.", "properties": {}}, "notes": ["every interface is clean and at 0 K; the search lets the outer 3 to 4 Å of each crystal mix, which for a reactive metal can take up most or all of the contact, as that may be only 11 Å thick", "the search is short and can miss the lowest arrangement, and the barriers have no image lowering or band bending", "the k-mesh is shifted to leave out the zone's centre, so states at a band's very edge aren't sampled; a negative barrier means that the Fermi level lies in the band, and its size is rough", "VASP supplied the band edges' small steps from the k-mesh to the true extrema, and the spin–orbit shift"], "caution": "Some of these results are doubtful; see the notes after them.", "electron_barrier_eV": 0.4, "hole_barrier_eV": 0.94, "hse06_band_gap_eV": 1.34, "interface_energy_J_per_m2": 0.86, "interface_energy_with_no_reservoir_J_per_m2": 1.02, "values_are": "means over the cells", "cells_without_a_result": 0, "barrier_standard_error_eV": 0.07, "barrier_standard_error_is": "from the 0.14 eV by which such a contact's cells usually scatter", "chemical_potentials_against_the_elements_eV": {"In": -0.38, "P": -0.38, "Cu": -0.11, "Zn": -0.11}, "cells": [{"contact_face": "(100)", "contact_strains_percent": [1.1, 1.1], "area_angstrom2": 69.7, "formula": "Cu35In32P36Zn32", "electron_barrier_eV": 0.42, "hole_barrier_eV": 0.91, "interface_energy_J_per_m2": 0.7, "rough_electron_barriers_at_the_semiconductors_upper_and_lower_faces_from_the_field_in_its_middle_eV": [0.5, 0.35], "k_mesh": [4, 4, 1], "largest_force_eV_per_angstrom": 0.043, "relaxation_settled": true, "thickest_mixed_layer_angstrom": 0.0, "contact_atoms": 67, "contact_atoms_over_3.6_angstrom_from_the_semiconductors": 48, "structure_from_the_learned_potential": {"lattice_angstrom": [[8.349, 0.0, 0.0], [0.0, 8.349, 0.0], [0.001, 0.011, 37.376]], "species": ["Cu", "Cu", "Cu", "Cu", "Cu", "Cu", "Cu", "Cu", "Zn", "Zn", "Zn", "Zn", "Zn", "Zn", "Zn", "Zn", "Cu", "Cu", "Cu", "Cu", "Cu", "Cu", "P", "P", "P", "P", "In", "In", "In", "In", "P", "P", "P", "P", "In", "In", "In", "In", "P", "P", "P", "P", "In", "In", "In", "In", "P", "P", "P", "P", "In", "In", "In", "In", "P", "P", "P", "P", "In", "In", "In", "In", "P", "P", "P", "P", "In", "In", "In", "In", "P", "P", "P", "P", "In", "In", "In", "In", "P", "P", "P", "P", "In", "In", "In", "In", "P", "P", "P", "P", "Cu", "Cu", "Cu", "Cu", "Cu", "Zn", "Zn", "Zn", "Zn", "Zn", "Zn", "Zn", "Zn", "Cu", "Cu", "Cu", "Cu", "Cu", "Cu", "Cu", "Cu", "Zn", "Zn", "Zn", "Zn", "Zn", "Zn", "Zn", "Zn", "Cu", "Cu", "Cu", "Cu", "Cu", "Cu", "Cu", "Cu", "Zn", "Zn", "Zn", "Zn", "Zn", "Zn", "Zn", "Zn"], "cartesian_positions_angstrom": [[6.265, 6.257, -15.906], [2.093, 6.258, -15.904], [2.09, 2.085, -15.811], [-0.0, 8.274, -15.829], [6.264, 2.083, -15.809], [4.175, 4.229, -15.829], [4.174, 8.273, -15.831], [0.001, 4.227, -15.844], [4.176, 2.076, -14.472], [0.002, 2.077, -14.474], [2.088, 8.256, -14.422], [2.086, 4.259, -14.426], [6.262, 8.255, -14.422], [6.265, 4.258, -14.426], [-0.001, 6.248, -14.346], [4.174, 6.251, -14.342], [6.265, 2.09, -13.07], [2.09, 2.091, -13.071], [0.0, 4.137, -12.932], [4.175, 8.36, -12.93], [4.175, 4.138, -12.928], [-0.0, 0.009, -12.929], [4.176, 6.249, -11.91], [8.35, 6.247, -11.91], [4.176, 2.072, -11.85], [8.351, 2.072, -11.85], [6.265, 6.259, -10.458], [2.089, 6.258, -10.458], [6.262, 2.086, -10.205], [2.088, 2.086, -10.204], [2.088, 4.23, -8.862], [2.089, 8.287, -8.864], [6.263, 4.23, -8.862], [6.263, 8.288, -8.864], [4.175, 4.186, -7.379], [4.175, 8.336, -7.381], [-0.0, 4.186, -7.379], [0.001, 8.337, -7.381], [4.175, 6.26, -5.902], [4.175, 2.085, -5.92], [0.001, 6.261, -5.902], [0.001, 2.086, -5.92], [6.262, 2.087, -4.428], [6.262, 6.262, -4.428], [2.087, 2.087, -4.428], [2.087, 6.262, -4.428], [6.262, 4.174, -2.952], [6.262, 0.0, -2.952], [2.087, 4.174, -2.952], [2.087, 0.0, -2.952], [0.0, 8.349, -1.476], [0.0, 4.174, -1.476], [4.174, 8.349, -1.476], [4.174, 4.174, -1.476], [0.0, 2.087, 0.0], [0.0, 6.262, 0.0], [4.174, 2.087, 0.0], [4.174, 6.262, 0.0], [2.087, 6.262, 1.476], [2.087, 2.087, 1.476], [6.262, 6.262, 1.476], [6.262, 2.087, 1.476], [2.087, 0.0, 2.952], [2.087, 4.174, 2.952], [6.262, 0.0, 2.952], [6.262, 4.174, 2.952], [4.174, 4.174, 4.428], [4.174, 8.349, 4.428], [0.0, 4.174, 4.428], [0.0, 0.0, 4.428], [4.175, 6.261, 5.911], [4.175, 2.087, 5.911], [0.0, 6.26, 5.902], [0.0, 2.089, 5.903], [6.267, 2.091, 7.381], [6.267, 6.259, 7.38], [2.082, 2.09, 7.38], [2.082, 6.259, 7.38], [2.054, 8.348, 8.852], [6.295, 8.348, 8.853], [2.06, 4.174, 8.864], [6.285, 4.175, 8.866], [4.174, 8.349, 10.247], [4.17, 4.177, 10.296], [8.346, 4.176, 10.402], [-0.001, -0.0, 10.398], [4.175, 2.096, 11.838], [4.179, 6.256, 11.842], [0.0, 2.086, 11.865], [0.004, 6.264, 11.869], [6.252, 2.075, 12.882], [2.1, 6.275, 12.885], [2.095, 2.074, 12.88], [6.255, 6.271, 12.884], [4.167, 0.003, 13.079], [0.002, 6.283, 14.301], [8.347, 2.086, 14.294], [4.173, 2.257, 14.327], [4.177, 6.106, 14.333], [2.097, 4.181, 14.364], [6.254, 4.178, 14.366], [6.353, -0.0, 14.381], [1.982, 8.351, 14.379], [4.17, 0.009, 15.66], [2.059, 2.118, 15.746], [6.292, 6.239, 15.76], [6.29, 2.115, 15.747], [2.065, 6.241, 15.76], [8.354, 4.179, 15.798], [8.345, 8.357, 15.859], [4.178, 4.18, 15.896], [4.174, 2.043, 17.183], [2.123, 0.015, 17.214], [4.179, 6.32, 17.187], [2.062, 4.175, 17.264], [8.35, 2.111, 17.232], [6.219, 0.011, 17.214], [8.353, 6.246, 17.231], [6.293, 4.174, 17.264], [2.101, 2.085, 18.658], [8.347, 0.021, 18.631], [2.104, 6.281, 18.631], [8.352, 4.152, 18.71], [6.25, 2.083, 18.653], [4.172, 0.026, 18.694], [6.258, 6.279, 18.634], [4.178, 4.151, 18.63], [4.177, 2.098, 20.142], [2.076, 0.016, 20.075], [4.18, 6.254, 20.049], [2.105, 4.175, 20.074], [8.349, 2.073, 20.138], [6.27, 0.016, 20.074], [8.355, 6.276, 20.05], [6.248, 4.171, 20.074]]}, "structure_relaxed_in_r2scan": {"lattice_angstrom": [[8.349, 0.0, 0.0], [0.0, 8.349, 0.0], [0.001, 0.009, 37.409]], "species": ["Cu", "Cu", "Cu", "Cu", "Cu", "Cu", "Cu", "Cu", "Zn", "Zn", "Zn", "Zn", "Zn", "Zn", "Zn", "Zn", "Cu", "Cu", "Cu", "Cu", "Cu", "Cu", "P", "P", "P", "P", "In", "In", "In", "In", "P", "P", "P", "P", "In", "In", "In", "In", "P", "P", "P", "P", "In", "In", "In", "In", "P", "P", "P", "P", "In", "In", "In", "In", "P", "P", "P", "P", "In", "In", "In", "In", "P", "P", "P", "P", "In", "In", "In", "In", "P", "P", "P", "P", "In", "In", "In", "In", "P", "P", "P", "P", "In", "In", "In", "In", "P", "P", "P", "P", "Cu", "Cu", "Cu", "Cu", "Cu", "Zn", "Zn", "Zn", "Zn", "Zn", "Zn", "Zn", "Zn", "Cu", "Cu", "Cu", "Cu", "Cu", "Cu", "Cu", "Cu", "Zn", "Zn", "Zn", "Zn", "Zn", "Zn", "Zn", "Zn", "Cu", "Cu", "Cu", "Cu", "Cu", "Cu", "Cu", "Cu", "Zn", "Zn", "Zn", "Zn", "Zn", "Zn", "Zn", "Zn"], "cartesian_positions_angstrom": [[6.262, 6.255, -15.915], [2.094, 6.257, -15.914], [2.088, 2.082, -15.877], [-0.001, 8.282, -15.844], [6.264, 2.081, -15.876], [4.176, 4.221, -15.843], [4.174, 8.278, -15.859], [0.001, 4.214, -15.87], [4.176, 2.072, -14.493], [0.002, 2.079, -14.492], [2.089, 8.279, -14.425], [2.082, 4.234, -14.428], [6.26, 8.277, -14.425], [6.27, 4.233, -14.428], [0.003, 6.244, -14.358], [4.178, 6.256, -14.352], [6.262, 2.085, -13.058], [2.09, 2.087, -13.058], [0.001, 4.123, -12.925], [4.175, 8.379, -12.93], [4.175, 4.126, -12.937], [0.0, 0.023, -12.923], [4.176, 6.251, -11.919], [8.35, 6.248, -11.921], [4.175, 2.08, -11.829], [8.35, 2.072, -11.83], [6.262, 6.256, -10.48], [2.089, 6.256, -10.48], [6.262, 2.083, -10.192], [2.089, 2.082, -10.192], [2.088, 4.236, -8.862], [2.088, 8.278, -8.863], [6.263, 4.236, -8.862], [6.263, 8.278, -8.863], [4.175, 4.183, -7.385], [4.175, 8.334, -7.386], [0.001, 4.183, -7.384], [0.001, 8.334, -7.386], [4.174, 6.26, -5.897], [4.174, 2.084, -5.917], [-0.0, 6.26, -5.897], [-0.0, 2.085, -5.917], [6.262, 2.087, -4.428], [6.262, 6.262, -4.428], [2.087, 2.087, -4.428], [2.087, 6.262, -4.428], [6.262, 4.174, -2.952], [6.262, 0.0, -2.952], [2.087, 4.174, -2.952], [2.087, 0.0, -2.952], [0.0, 8.349, -1.476], [0.0, 4.174, -1.476], [4.174, 8.349, -1.476], [4.174, 4.174, -1.476], [0.0, 2.087, 0.0], [0.0, 6.262, 0.0], [4.174, 2.087, 0.0], [4.174, 6.262, 0.0], [2.087, 6.262, 1.476], [2.087, 2.087, 1.476], [6.262, 6.262, 1.476], [6.262, 2.087, 1.476], [2.087, 0.0, 2.952], [2.087, 4.174, 2.952], [6.262, 0.0, 2.952], [6.262, 4.174, 2.952], [4.174, 4.174, 4.428], [4.174, 8.349, 4.428], [0.0, 4.174, 4.428], [0.0, 0.0, 4.428], [4.175, 6.262, 5.906], [4.175, 2.087, 5.908], [0.001, 6.261, 5.897], [0.001, 2.088, 5.898], [6.268, 2.088, 7.383], [6.268, 6.257, 7.381], [2.083, 2.088, 7.383], [2.083, 6.257, 7.38], [2.053, 8.345, 8.851], [6.299, 8.345, 8.851], [2.058, 4.174, 8.859], [6.291, 4.175, 8.859], [4.176, 8.349, 10.244], [4.174, 4.172, 10.283], [8.349, 4.17, 10.407], [0.001, -0.003, 10.406], [4.176, 2.1, 11.822], [4.178, 6.244, 11.831], [0.001, 2.081, 11.854], [0.004, 6.258, 11.865], [6.246, 2.048, 12.879], [2.106, 6.301, 12.873], [2.105, 2.048, 12.88], [6.251, 6.299, 12.872], [4.17, 0.003, 13.075], [0.004, 6.279, 14.309], [8.35, 2.069, 14.293], [4.177, 2.249, 14.337], [4.18, 6.114, 14.346], [2.112, 4.175, 14.387], [6.243, 4.174, 14.389], [6.351, -0.002, 14.41], [1.992, 8.348, 14.41], [4.171, 0.007, 15.698], [2.061, 2.108, 15.766], [6.289, 6.24, 15.778], [6.292, 2.106, 15.767], [2.071, 6.242, 15.778], [8.352, 4.166, 15.789], [8.346, 8.355, 15.879], [4.177, 4.178, 15.907], [4.176, 2.039, 17.202], [2.126, 0.011, 17.232], [4.18, 6.317, 17.2], [2.055, 4.169, 17.274], [8.352, 2.111, 17.243], [6.219, 0.008, 17.232], [8.354, 6.232, 17.226], [6.3, 4.169, 17.274], [2.096, 2.084, 18.666], [8.347, 0.003, 18.64], [2.097, 6.274, 18.64], [8.352, 4.162, 18.73], [6.258, 2.082, 18.663], [4.173, 0.01, 18.717], [6.264, 6.272, 18.641], [4.177, 4.163, 18.627], [4.178, 2.102, 20.129], [2.074, 0.005, 20.09], [4.18, 6.245, 20.066], [2.11, 4.178, 20.092], [8.351, 2.065, 20.127], [6.274, 0.004, 20.09], [8.355, 6.274, 20.078], [6.245, 4.175, 20.092]]}}, {"contact_face": "(110)", "contact_strains_percent": [1.1, -4.7], "area_angstrom2": 69.7, "formula": "Cu41In32P32Zn42", "electron_barrier_eV": 0.3, "hole_barrier_eV": 1.03, "interface_energy_J_per_m2": 0.88, "rough_electron_barriers_at_the_semiconductors_upper_and_lower_faces_from_the_field_in_its_middle_eV": [0.22, 0.39], "k_mesh": [4, 4, 1], "largest_force_eV_per_angstrom": 0.065, "relaxation_settled": true, "thickest_mixed_layer_angstrom": 0.0, "contact_atoms": 83, "contact_atoms_over_3.6_angstrom_from_the_semiconductors": 60, "structure_from_the_learned_potential": {"lattice_angstrom": [[8.349, 0.0, 0.0], [0.0, 8.349, 0.0], [2.082, 1.11, 39.067]], "species": ["Zn", "Zn", "Zn", "Zn", "Zn", "Zn", "Cu", "Cu", "Cu", "Cu", "Cu", "Cu", "Cu", "Cu", "Cu", "Cu", "Cu", "Cu", "Zn", "Zn", "Zn", "Zn", "Zn", "Zn", "In", "In", "In", "In", "P", "P", "P", "P", "In", "In", "In", "In", "P", "P", "P", "P", "In", "In", "In", "In", "P", "P", "P", "P", "In", "In", "In", "In", "P", "P", "P", "P", "In", "In", "In", "In", "P", "P", "P", "P", "In", "In", "In", "In", "P", "P", "P", "P", "In", "In", "In", "In", "P", "P", "P", "P", "In", "In", "In", "In", "P", "P", "P", "P", "Zn", "Zn", "Zn", "Zn", "Cu", "Zn", "Zn", "Cu", "Cu", "Cu", "Cu", "Cu", "Cu", "Cu", "Cu", "Cu", "Cu", "Zn", "Zn", "Zn", "Zn", "Zn", "Zn", "Cu", "Zn", "Cu", "Zn", "Cu", "Zn", "Cu", "Zn", "Cu", "Zn", "Cu", "Zn", "Cu", "Zn", "Cu", "Zn", "Cu", "Zn", "Cu", "Zn", "Cu", "Zn", "Cu", "Zn", "Cu", "Zn", "Cu", "Zn", "Cu", "Zn", "Cu", "Zn", "Cu", "Zn", "Cu", "Zn"], "cartesian_positions_angstrom": [[2.09, 0.272, -14.921], [6.264, 0.272, -14.906], [2.089, 5.833, -14.915], [6.264, 3.085, -14.877], [6.264, 5.833, -14.896], [2.089, 3.086, -14.891], [0.002, 1.689, -14.63], [4.176, 1.691, -14.63], [4.176, 7.203, -14.585], [0.002, 7.205, -14.584], [4.176, 4.466, -14.484], [0.003, 4.466, -14.483], [6.26, 1.66, -12.866], [2.086, 1.659, -12.876], [6.261, 7.245, -12.842], [2.086, 7.241, -12.853], [2.086, 4.476, -12.788], [6.261, 4.468, -12.776], [4.172, 0.286, -12.47], [8.349, 0.287, -12.468], [4.17, 3.03, -12.372], [8.349, 3.03, -12.372], [4.174, 5.86, -12.338], [8.347, 5.861, -12.337], [6.254, 6.235, -10.419], [2.081, 6.235, -10.424], [6.253, 2.102, -10.383], [2.08, 2.1, -10.39], [2.091, 8.33, -8.904], [6.265, 8.331, -8.9], [6.261, 4.179, -8.867], [2.086, 4.178, -8.872], [4.173, 4.177, -7.372], [4.176, 8.345, -7.396], [0.002, 4.177, -7.372], [0.003, 8.345, -7.397], [4.175, 6.266, -5.908], [4.175, 2.08, -5.913], [0.001, 6.266, -5.908], [0.001, 2.08, -5.913], [6.262, 2.087, -4.428], [6.262, 6.262, -4.428], [2.087, 2.087, -4.428], [2.087, 6.262, -4.428], [6.262, 4.174, -2.952], [6.262, 0.0, -2.952], [2.087, 4.174, -2.952], [2.087, 0.0, -2.952], [0.0, 8.349, -1.476], [0.0, 4.174, -1.476], [4.174, 8.349, -1.476], [4.174, 4.174, -1.476], [0.0, 2.087, 0.0], [0.0, 6.262, 0.0], [4.174, 2.087, 0.0], [4.174, 6.262, 0.0], [2.087, 6.262, 1.476], [2.087, 2.087, 1.476], [6.262, 6.262, 1.476], [6.262, 2.087, 1.476], [2.087, 0.0, 2.952], [2.087, 4.174, 2.952], [6.262, 0.0, 2.952], [6.262, 4.174, 2.952], [4.174, 4.174, 4.428], [4.174, 8.349, 4.428], [0.0, 4.174, 4.428], [0.0, 0.0, 4.428], [4.175, 6.26, 5.908], [4.175, 2.088, 5.908], [0.0, 6.259, 5.914], [0.0, 2.09, 5.914], [6.258, 2.098, 7.379], [6.258, 6.253, 7.379], [2.09, 2.097, 7.378], [2.09, 6.253, 7.379], [2.068, 8.349, 8.847], [6.245, 8.349, 8.848], [2.115, 4.174, 8.877], [6.258, 4.174, 8.879], [0.014, 4.173, 10.333], [4.152, 8.35, 10.312], [8.327, -0.001, 10.317], [4.188, 4.175, 10.396], [0.018, 2.059, 11.85], [0.013, 6.288, 11.849], [4.179, 6.323, 11.866], [4.182, 2.027, 11.866], [2.108, 1.423, 13.16], [2.104, 6.928, 13.159], [6.206, 6.933, 13.168], [6.207, 1.419, 13.169], [8.326, 8.349, 13.763], [2.014, 4.173, 13.794], [6.234, 4.174, 13.802], [8.298, 5.579, 13.987], [8.296, 2.77, 13.985], [4.127, 5.525, 13.979], [4.127, 2.825, 13.977], [2.048, 8.349, 15.277], [6.26, 8.348, 15.291], [6.222, 5.73, 15.681], [2.079, 5.724, 15.678], [6.22, 2.62, 15.684], [2.08, 2.626, 15.681], [4.151, 7.079, 15.907], [4.152, 1.266, 15.899], [8.33, 7.035, 15.991], [8.33, 1.313, 15.986], [8.328, 4.174, 15.97], [4.157, 4.175, 15.983], [8.35, 8.353, 18.105], [2.083, 6.997, 17.86], [4.176, 8.353, 18.07], [6.266, 6.997, 17.864], [8.353, 2.776, 18.023], [2.083, 1.352, 17.859], [4.178, 2.744, 17.988], [6.266, 1.352, 17.863], [8.353, 5.566, 18.026], [2.098, 4.174, 17.818], [4.178, 5.598, 17.994], [6.254, 4.174, 17.817], [6.261, 8.351, 20.074], [8.346, 6.937, 20.082], [2.081, 8.35, 20.073], [4.172, 6.942, 20.058], [6.258, 2.796, 20.058], [8.346, 1.414, 20.093], [2.085, 2.795, 20.057], [4.172, 1.411, 20.069], [6.258, 5.547, 20.054], [8.347, 4.168, 20.057], [2.085, 5.548, 20.054], [4.172, 4.167, 20.019], [4.185, 8.344, 22.072], [6.269, 6.941, 22.272], [8.359, 8.343, 22.096], [2.097, 6.941, 22.272], [4.185, 2.803, 22.094], [6.27, 1.389, 22.27], [8.36, 2.8, 22.118], [2.097, 1.388, 22.269], [4.185, 5.549, 22.074], [6.27, 4.192, 22.278], [8.36, 5.553, 22.101], [2.096, 4.192, 22.278]]}, "structure_relaxed_in_r2scan": {"lattice_angstrom": [[8.349, 0.0, 0.0], [0.0, 8.349, 0.0], [2.087, 1.053, 39.025]], "species": ["Zn", "Zn", "Zn", "Zn", "Zn", "Zn", "Cu", "Cu", "Cu", "Cu", "Cu", "Cu", "Cu", "Cu", "Cu", "Cu", "Cu", "Cu", "Zn", "Zn", "Zn", "Zn", "Zn", "Zn", "In", "In", "In", "In", "P", "P", "P", "P", "In", "In", "In", "In", "P", "P", "P", "P", "In", "In", "In", "In", "P", "P", "P", "P", "In", "In", "In", "In", "P", "P", "P", "P", "In", "In", "In", "In", "P", "P", "P", "P", "In", "In", "In", "In", "P", "P", "P", "P", "In", "In", "In", "In", "P", "P", "P", "P", "In", "In", "In", "In", "P", "P", "P", "P", "Zn", "Zn", "Zn", "Zn", "Cu", "Zn", "Zn", "Cu", "Cu", "Cu", "Cu", "Cu", "Cu", "Cu", "Cu", "Cu", "Cu", "Zn", "Zn", "Zn", "Zn", "Zn", "Zn", "Cu", "Zn", "Cu", "Zn", "Cu", "Zn", "Cu", "Zn", "Cu", "Zn", "Cu", "Zn", "Cu", "Zn", "Cu", "Zn", "Cu", "Zn", "Cu", "Zn", "Cu", "Zn", "Cu", "Zn", "Cu", "Zn", "Cu", "Zn", "Cu", "Zn", "Cu", "Zn", "Cu", "Zn", "Cu", "Zn"], "cartesian_positions_angstrom": [[2.089, 0.302, -14.91], [6.263, 0.3, -14.883], [2.089, 5.839, -14.911], [6.263, 3.116, -14.829], [6.263, 5.844, -14.876], [2.089, 3.115, -14.862], [-0.0, 1.725, -14.645], [4.177, 1.726, -14.644], [4.173, 7.21, -14.604], [0.002, 7.21, -14.604], [4.175, 4.49, -14.494], [0.001, 4.49, -14.494], [6.261, 1.655, -12.862], [2.087, 1.66, -12.884], [6.262, 7.273, -12.833], [2.087, 7.266, -12.856], [2.087, 4.494, -12.76], [6.261, 4.494, -12.736], [4.17, 0.301, -12.528], [8.352, 0.301, -12.528], [4.173, 3.052, -12.412], [8.349, 3.052, -12.413], [4.174, 5.874, -12.384], [8.348, 5.874, -12.384], [6.26, 6.192, -10.424], [2.087, 6.192, -10.436], [6.257, 2.113, -10.389], [2.085, 2.108, -10.403], [2.086, 8.315, -8.92], [6.26, 8.316, -8.913], [6.261, 4.163, -8.837], [2.086, 4.161, -8.848], [4.17, 4.162, -7.359], [4.172, 8.33, -7.413], [0.002, 4.162, -7.359], [0.001, 8.33, -7.413], [4.174, 6.261, -5.901], [4.174, 2.061, -5.906], [0.0, 6.262, -5.901], [0.0, 2.062, -5.906], [6.262, 2.087, -4.428], [6.262, 6.262, -4.428], [2.087, 2.087, -4.428], [2.087, 6.262, -4.428], [6.262, 4.174, -2.952], [6.262, 0.0, -2.952], [2.087, 4.174, -2.952], [2.087, 0.0, -2.952], [0.0, 8.349, -1.476], [0.0, 4.174, -1.476], [4.174, 8.349, -1.476], [4.174, 4.174, -1.476], [0.0, 2.087, 0.0], [0.0, 6.262, 0.0], [4.174, 2.087, 0.0], [4.174, 6.262, 0.0], [2.087, 6.262, 1.476], [2.087, 2.087, 1.476], [6.262, 6.262, 1.476], [6.262, 2.087, 1.476], [2.087, 0.0, 2.952], [2.087, 4.174, 2.952], [6.262, 0.0, 2.952], [6.262, 4.174, 2.952], [4.174, 4.174, 4.428], [4.174, 8.349, 4.428], [0.0, 4.174, 4.428], [0.0, 0.0, 4.428], [4.174, 6.26, 5.907], [4.174, 2.095, 5.907], [-0.001, 6.26, 5.91], [-0.001, 2.095, 5.91], [6.258, 2.12, 7.386], [6.258, 6.253, 7.386], [2.088, 2.12, 7.385], [2.088, 6.253, 7.386], [2.08, 8.364, 8.833], [6.245, 8.364, 8.834], [2.105, 4.189, 8.9], [6.25, 4.189, 8.901], [0.003, 4.201, 10.37], [4.16, 8.364, 10.308], [8.335, 0.022, 10.29], [4.177, 4.196, 10.427], [0.0, 2.069, 11.852], [-0.006, 6.346, 11.855], [4.168, 6.359, 11.865], [4.173, 2.037, 11.868], [2.106, 1.454, 13.164], [2.109, 6.889, 13.179], [6.211, 6.894, 13.185], [6.218, 1.449, 13.171], [8.335, 8.332, 13.784], [2.044, 4.185, 13.876], [6.262, 4.185, 13.879], [8.328, 5.62, 14.002], [8.326, 2.748, 14.0], [4.155, 5.564, 13.989], [4.153, 2.802, 13.991], [2.06, 8.363, 15.274], [6.268, 8.363, 15.285], [6.229, 5.753, 15.706], [2.097, 5.75, 15.705], [6.23, 2.611, 15.714], [2.097, 2.613, 15.714], [4.163, 7.094, 15.945], [4.163, 1.254, 15.941], [8.341, 7.045, 16.044], [8.34, 1.299, 16.031], [8.339, 4.17, 15.992], [4.166, 4.171, 15.997], [8.345, 8.343, 18.143], [2.078, 6.99, 17.879], [4.17, 8.34, 18.104], [6.263, 6.99, 17.88], [8.345, 2.758, 18.048], [2.08, 1.323, 17.838], [4.17, 2.719, 17.994], [6.26, 1.324, 17.84], [8.346, 5.564, 18.038], [2.092, 4.175, 17.776], [4.17, 5.608, 17.983], [6.246, 4.175, 17.775], [6.259, 8.35, 20.068], [8.343, 6.91, 20.106], [2.078, 8.35, 20.067], [4.169, 6.915, 20.069], [6.255, 2.794, 20.037], [8.343, 1.401, 20.116], [2.083, 2.793, 20.036], [4.168, 1.396, 20.077], [6.254, 5.511, 20.038], [8.343, 4.165, 20.062], [2.083, 5.512, 20.038], [4.169, 4.163, 19.999], [4.185, 8.319, 22.065], [6.269, 6.913, 22.214], [8.36, 8.317, 22.099], [2.098, 6.914, 22.213], [4.186, 2.799, 22.06], [6.27, 1.368, 22.238], [8.36, 2.795, 22.108], [2.098, 1.368, 22.237], [4.185, 5.511, 22.052], [6.27, 4.18, 22.263], [8.36, 5.517, 22.104], [2.099, 4.18, 22.262]]}}, {"contact_face": "(100)", "contact_strains_percent": [1.1, 1.1], "area_angstrom2": 87.1, "formula": "Cu42In40P45Zn50", "electron_barrier_eV": 0.39, "hole_barrier_eV": 0.95, "interface_energy_J_per_m2": 0.96, "k_mesh": [4, 4, 1], "largest_force_eV_per_angstrom": 0.028, "relaxation_settled": true, "thickest_mixed_layer_angstrom": 0.0, "contact_atoms": 92, "contact_atoms_over_3.6_angstrom_from_the_semiconductors": 64, "structure_from_the_learned_potential": {"lattice_angstrom": [[4.174, 8.349, 0.0], [-8.349, 4.174, 0.0], [3.264, 2.443, 39.089]], "species": ["Zn", "Zn", "Zn", "Zn", "Zn", "Zn", "Zn", "Zn", "Zn", "Zn", "Cu", "Cu", "Cu", "Cu", "Cu", "Cu", "Cu", "Cu", "Cu", "Cu", "Zn", "Zn", "Zn", "Zn", "Zn", "Zn", "Zn", "Zn", "Zn", "Zn", "Cu", "P", "P", "P", "P", "P", "In", "In", "In", "In", "In", "P", "P", "P", "P", "P", "In", "In", "In", "In", "In", "P", "P", "P", "P", "P", "In", "In", "In", "In", "In", "P", "P", "P", "P", "P", "In", "In", "In", "In", "In", "P", "P", "P", "P", "P", "In", "In", "In", "In", "In", "P", "P", "P", "P", "P", "In", "In", "In", "In", "In", "P", "P", "P", "P", "P", "In", "In", "In", "In", "In", "P", "P", "P", "P", "P", "In", "In", "In", "In", "In", "P", "P", "P", "P", "P", "Cu", "Zn", "Zn", "Zn", "Cu", "Zn", "Zn", "Zn", "Zn", "Zn", "Zn", "Cu", "Zn", "Cu", "Cu", "Cu", "Cu", "Cu", "Cu", "Cu", "Cu", "Zn", "Zn", "Zn", "Zn", "Zn", "Zn", "Zn", "Zn", "Zn", "Zn", "Cu", "Cu", "Cu", "Cu", "Cu", "Cu", "Cu", "Cu", "Cu", "Cu", "Zn", "Zn", "Zn", "Zn", "Zn", "Zn", "Zn", "Zn", "Zn", "Zn", "Cu", "Cu", "Cu", "Cu", "Cu", "Cu", "Cu", "Cu", "Cu", "Cu"], "cartesian_positions_angstrom": [[-2.04, 4.296, -16.867], [-2.438, 1.463, -16.763], [0.997, 3.812, -16.786], [1.441, 6.739, -16.716], [-1.715, 7.109, -16.671], [-1.35, 10.07, -16.652], [-4.614, 7.517, -16.647], [0.503, 1.034, -16.578], [-4.132, 10.557, -16.58], [-4.908, 4.954, -16.56], [-3.822, 3.08, -15.428], [-0.208, 5.424, -15.438], [0.098, 8.41, -15.368], [2.887, 8.195, -15.277], [-0.755, 2.77, -15.249], [-3.077, 8.744, -15.171], [-6.455, 3.681, -15.11], [-6.376, 6.501, -15.02], [-5.811, 9.033, -15.031], [-3.963, 6.323, -14.422], [-2.205, 4.56, -14.305], [-1.59, 7.084, -14.021], [-1.354, 10.031, -13.965], [1.418, 6.759, -13.913], [-2.531, 1.537, -13.924], [-4.105, 10.789, -13.905], [0.315, 0.856, -13.69], [0.412, 4.271, -13.289], [-4.653, 4.128, -13.259], [-4.367, 8.275, -12.957], [0.019, 8.416, -12.649], [-4.246, 6.122, -11.949], [0.079, 2.334, -11.932], [0.026, 6.279, -11.855], [-4.206, 2.186, -11.824], [-4.21, 10.218, -11.672], [-2.151, 6.23, -10.415], [-2.008, 2.145, -10.407], [-6.278, 6.269, -10.357], [-2.101, 10.378, -10.276], [2.053, 6.276, -10.256], [2.1, 8.416, -8.886], [-6.268, 4.177, -8.877], [-2.084, 4.186, -8.872], [-2.084, 8.272, -8.854], [-6.268, 8.329, -8.828], [0.013, 8.349, -7.391], [-4.183, 4.174, -7.394], [-4.173, 8.337, -7.368], [0.003, 0.011, -7.386], [-0.007, 4.173, -7.37], [-4.175, 2.086, -5.917], [-4.173, 6.247, -5.904], [-4.173, 10.439, -5.916], [-0.002, 2.085, -5.901], [0.005, 6.267, -5.909], [2.087, 6.262, -4.428], [-2.087, 2.087, -4.428], [-2.087, 6.262, -4.428], [-2.087, 10.436, -4.428], [-6.262, 6.262, -4.428], [2.087, 8.349, -2.952], [-2.087, 4.174, -2.952], [-2.087, 8.349, -2.952], [-6.262, 4.174, -2.952], [2.087, 4.174, -2.952], [-4.174, 8.349, -1.476], [0.0, 0.0, -1.476], [0.0, 4.174, -1.476], [0.0, 8.349, -1.476], [-4.174, 4.174, -1.476], [-4.174, 10.436, 0.0], [0.0, 2.087, 0.0], [0.0, 6.262, 0.0], [-4.174, 2.087, 0.0], [-4.174, 6.262, 0.0], [-2.087, 6.262, 1.476], [-2.087, 10.436, 1.476], [-6.262, 6.262, 1.476], [2.087, 6.262, 1.476], [-2.087, 2.087, 1.476], [-2.087, 8.349, 2.952], [-6.262, 4.174, 2.952], [2.087, 4.174, 2.952], [2.087, 8.349, 2.952], [-2.087, 4.174, 2.952], [0.0, 4.174, 4.428], [0.0, 8.349, 4.428], [-4.174, 4.174, 4.428], [-4.174, 8.349, 4.428], [0.0, 0.0, 4.428], [0.004, 6.258, 5.906], [-4.17, 2.089, 5.908], [-4.178, 6.264, 5.911], [-4.172, 10.436, 5.918], [-0.002, 2.087, 5.914], [-6.265, 6.277, 7.385], [2.083, 6.255, 7.386], [-2.091, 2.089, 7.386], [-2.084, 6.259, 7.371], [-2.078, 10.44, 7.381], [2.068, 8.344, 8.852], [-2.083, 8.338, 8.847], [-6.206, 4.19, 8.861], [-2.086, 4.182, 8.872], [2.032, 4.175, 8.893], [-8.326, 4.192, 10.259], [-4.19, 8.297, 10.295], [-0.013, 8.367, 10.349], [-4.143, 4.151, 10.385], [-0.046, 4.255, 10.414], [-4.108, 10.432, 11.7], [-0.074, 2.061, 11.827], [-4.115, 2.056, 11.897], [-4.029, 6.28, 11.946], [-0.155, 6.344, 11.956], [-6.266, 6.346, 12.619], [2.076, 6.328, 12.797], [-1.912, 10.226, 13.135], [-2.14, 1.862, 13.217], [-2.108, 6.831, 13.33], [-4.866, 4.691, 13.846], [-4.601, 7.734, 13.924], [0.37, 0.762, 13.945], [0.713, 3.761, 13.987], [-4.162, 10.637, 14.116], [-1.765, 4.512, 14.264], [0.132, 6.253, 14.351], [-0.157, 8.711, 14.662], [2.39, 8.096, 14.85], [-2.716, 8.8, 15.153], [-6.441, 3.377, 15.217], [2.361, 5.198, 15.19], [-3.627, 2.993, 15.197], [-6.292, 6.282, 15.324], [-1.024, 2.427, 15.375], [-3.357, 6.016, 15.382], [-1.42, 7.042, 16.434], [1.147, 6.788, 16.642], [0.317, 0.753, 16.604], [-4.166, 10.482, 16.67], [0.68, 3.9, 16.626], [-4.667, 7.697, 16.628], [1.518, 9.547, 16.727], [-1.153, 10.068, 16.678], [-4.937, 4.646, 16.714], [-2.078, 4.243, 16.818], [-3.768, 2.959, 18.186], [-0.067, 8.323, 18.216], [-0.432, 5.511, 18.235], [-0.853, 2.517, 18.093], [-6.668, 3.453, 18.047], [-2.809, 8.687, 17.93], [-3.282, 5.996, 18.002], [2.879, 7.964, 18.126], [2.385, 5.088, 18.048], [-6.348, 6.328, 18.017], [-2.171, 4.233, 19.612], [-2.511, 1.302, 19.563], [1.261, 6.707, 19.588], [0.797, 3.794, 19.576], [-4.972, 4.726, 19.529], [-1.34, 10.07, 19.47], [-1.749, 7.113, 19.566], [0.437, 0.918, 19.548], [-4.141, 10.462, 19.426], [-4.604, 7.539, 19.416], [-3.887, 2.905, 21.016], [-0.081, 8.431, 20.86], [-0.571, 5.518, 21.026], [-0.874, 2.532, 21.032], [-6.622, 3.386, 20.918], [-2.977, 8.767, 20.86], [-3.369, 5.989, 21.122], [2.978, 7.99, 20.962], [2.604, 5.004, 20.886], [-6.187, 6.365, 21.024]]}, "structure_relaxed_in_r2scan": {"lattice_angstrom": [[4.174, 8.349, 0.0], [-8.349, 4.174, 0.0], [3.266, 2.447, 39.165]], "species": ["Zn", "Zn", "Zn", "Zn", "Zn", "Zn", "Zn", "Zn", "Zn", "Zn", "Cu", "Cu", "Cu", "Cu", "Cu", "Cu", "Cu", "Cu", "Cu", "Cu", "Zn", "Zn", "Zn", "Zn", "Zn", "Zn", "Zn", "Zn", "Zn", "Zn", "Cu", "P", "P", "P", "P", "P", "In", "In", "In", "In", "In", "P", "P", "P", "P", "P", "In", "In", "In", "In", "In", "P", "P", "P", "P", "P", "In", "In", "In", "In", "In", "P", "P", "P", "P", "P", "In", "In", "In", "In", "In", "P", "P", "P", "P", "P", "In", "In", "In", "In", "In", "P", "P", "P", "P", "P", "In", "In", "In", "In", "In", "P", "P", "P", "P", "P", "In", "In", "In", "In", "In", "P", "P", "P", "P", "P", "In", "In", "In", "In", "In", "P", "P", "P", "P", "P", "Cu", "Zn", "Zn", "Zn", "Cu", "Zn", "Zn", "Zn", "Zn", "Zn", "Zn", "Cu", "Zn", "Cu", "Cu", "Cu", "Cu", "Cu", "Cu", "Cu", "Cu", "Zn", "Zn", "Zn", "Zn", "Zn", "Zn", "Zn", "Zn", "Zn", "Zn", "Cu", "Cu", "Cu", "Cu", "Cu", "Cu", "Cu", "Cu", "Cu", "Cu", "Zn", "Zn", "Zn", "Zn", "Zn", "Zn", "Zn", "Zn", "Zn", "Zn", "Cu", "Cu", "Cu", "Cu", "Cu", "Cu", "Cu", "Cu", "Cu", "Cu"], "cartesian_positions_angstrom": [[-2.042, 4.278, -16.901], [-2.427, 1.461, -16.8], [0.996, 3.831, -16.809], [1.417, 6.714, -16.745], [-1.702, 7.135, -16.718], [-1.334, 10.054, -16.685], [-4.609, 7.516, -16.668], [0.487, 1.02, -16.611], [-4.125, 10.552, -16.587], [-4.909, 4.928, -16.577], [-3.814, 3.066, -15.44], [-0.231, 5.422, -15.44], [0.123, 8.412, -15.382], [2.884, 8.17, -15.295], [-0.734, 2.788, -15.266], [-3.099, 8.74, -15.169], [-6.471, 3.687, -15.107], [-6.395, 6.476, -15.061], [-5.816, 8.992, -15.008], [-3.993, 6.34, -14.397], [-2.217, 4.547, -14.292], [-1.591, 7.101, -14.06], [-1.35, 10.021, -13.993], [1.396, 6.731, -13.94], [-2.507, 1.535, -13.954], [-4.118, 10.76, -13.896], [0.288, 0.856, -13.696], [0.374, 4.301, -13.26], [-4.626, 4.116, -13.255], [-4.338, 8.293, -12.926], [0.043, 8.421, -12.656], [-4.259, 6.128, -11.948], [0.084, 2.339, -11.939], [0.041, 6.314, -11.834], [-4.223, 2.172, -11.822], [-4.204, 10.244, -11.648], [-2.16, 6.234, -10.418], [-2.006, 2.148, -10.414], [-6.283, 6.277, -10.353], [-2.102, 10.392, -10.248], [2.062, 6.282, -10.234], [2.102, 8.43, -8.874], [-6.269, 4.188, -8.856], [-2.084, 4.189, -8.877], [-2.084, 8.274, -8.847], [-6.267, 8.334, -8.814], [0.013, 8.351, -7.391], [-4.177, 4.174, -7.393], [-4.172, 8.34, -7.364], [0.002, 0.016, -7.376], [-0.009, 4.176, -7.37], [-4.177, 2.089, -5.909], [-4.172, 6.25, -5.896], [-4.174, 10.442, -5.906], [-0.005, 2.093, -5.891], [0.006, 6.268, -5.902], [2.087, 6.262, -4.428], [-2.087, 2.087, -4.428], [-2.087, 6.262, -4.428], [-2.087, 10.436, -4.428], [-6.262, 6.262, -4.428], [2.087, 8.349, -2.952], [-2.087, 4.174, -2.952], [-2.087, 8.349, -2.952], [-6.262, 4.174, -2.952], [2.087, 4.174, -2.952], [-4.174, 8.349, -1.476], [0.0, 0.0, -1.476], [0.0, 4.174, -1.476], [0.0, 8.349, -1.476], [-4.174, 4.174, -1.476], [-4.174, 10.436, 0.0], [0.0, 2.087, 0.0], [0.0, 6.262, 0.0], [-4.174, 2.087, 0.0], [-4.174, 6.262, 0.0], [-2.087, 6.262, 1.476], [-2.087, 10.436, 1.476], [-6.262, 6.262, 1.476], [2.087, 6.262, 1.476], [-2.087, 2.087, 1.476], [-2.087, 8.349, 2.952], [-6.262, 4.174, 2.952], [2.087, 4.174, 2.952], [2.087, 8.349, 2.952], [-2.087, 4.174, 2.952], [0.0, 4.174, 4.428], [0.0, 8.349, 4.428], [-4.174, 4.174, 4.428], [-4.174, 8.349, 4.428], [0.0, 0.0, 4.428], [-0.001, 6.258, 5.893], [-4.168, 2.091, 5.896], [-4.181, 6.267, 5.902], [-4.17, 10.439, 5.909], [-0.003, 2.086, 5.905], [-6.268, 6.276, 7.383], [2.082, 6.258, 7.372], [-2.09, 2.095, 7.382], [-2.086, 6.261, 7.365], [-2.073, 10.446, 7.376], [2.069, 8.348, 8.83], [-2.075, 8.345, 8.825], [-6.19, 4.191, 8.857], [-2.089, 4.187, 8.868], [2.02, 4.182, 8.871], [-8.325, 4.194, 10.233], [-4.192, 8.302, 10.25], [-0.006, 8.379, 10.341], [-4.134, 4.156, 10.402], [-0.05, 4.265, 10.41], [-4.134, 10.426, 11.65], [-0.044, 2.059, 11.802], [-4.098, 2.05, 11.911], [-4.05, 6.327, 11.936], [-0.154, 6.36, 11.94], [-6.268, 6.307, 12.621], [2.075, 6.298, 12.766], [-1.934, 10.258, 13.083], [-2.095, 1.889, 13.198], [-2.116, 6.81, 13.311], [-4.891, 4.636, 13.852], [-4.63, 7.717, 13.944], [0.361, 0.767, 13.967], [0.735, 3.755, 14.004], [-4.178, 10.67, 14.059], [-1.766, 4.49, 14.252], [0.133, 6.271, 14.318], [-0.162, 8.732, 14.653], [2.35, 8.096, 14.817], [-2.717, 8.823, 15.121], [-6.45, 3.335, 15.213], [2.363, 5.223, 15.173], [-3.606, 2.992, 15.221], [-6.301, 6.257, 15.335], [-1.013, 2.424, 15.384], [-3.369, 5.984, 15.367], [-1.442, 7.036, 16.415], [1.155, 6.788, 16.646], [0.318, 0.758, 16.63], [-4.157, 10.462, 16.66], [0.7, 3.895, 16.654], [-4.678, 7.678, 16.627], [1.538, 9.544, 16.749], [-1.151, 10.072, 16.698], [-4.947, 4.63, 16.731], [-2.075, 4.245, 16.834], [-3.757, 2.949, 18.202], [-0.084, 8.318, 18.223], [-0.448, 5.518, 18.239], [-0.846, 2.531, 18.114], [-6.679, 3.442, 18.045], [-2.804, 8.672, 17.943], [-3.288, 6.002, 18.013], [2.894, 7.944, 18.124], [2.405, 5.084, 18.038], [-6.344, 6.323, 18.064], [-2.18, 4.237, 19.648], [-2.506, 1.3, 19.587], [1.268, 6.695, 19.594], [0.814, 3.813, 19.596], [-4.968, 4.71, 19.539], [-1.338, 10.081, 19.501], [-1.756, 7.097, 19.603], [0.428, 0.897, 19.571], [-4.137, 10.46, 19.463], [-4.603, 7.546, 19.452], [-3.886, 2.912, 21.072], [-0.087, 8.42, 20.903], [-0.568, 5.513, 21.063], [-0.841, 2.537, 21.043], [-6.608, 3.397, 20.972], [-2.957, 8.778, 20.907], [-3.378, 5.98, 21.164], [2.951, 7.991, 20.994], [2.61, 5.014, 20.933], [-6.2, 6.335, 21.067]]}}, {"contact_face": "(100)", "contact_strains_percent": [-4.7, -4.7], "area_angstrom2": 69.7, "formula": "Cu31In32P34Zn36", "electron_barrier_eV": 0.48, "hole_barrier_eV": 0.86, "interface_energy_J_per_m2": 0.92, "k_mesh": [4, 4, 1], "largest_force_eV_per_angstrom": 0.042, "relaxation_settled": true, "thickest_mixed_layer_angstrom": 0.0, "contact_atoms": 67, "contact_atoms_over_3.6_angstrom_from_the_semiconductors": 44, "structure_from_the_learned_potential": {"lattice_angstrom": [[8.349, 0.0, 0.0], [0.0, 8.349, 0.0], [-4.101, 3.488, 36.97]], "species": ["Zn", "Zn", "Zn", "Zn", "Zn", "Zn", "Zn", "Zn", "Zn", "Cu", "Cu", "Cu", "Cu", "Cu", "Cu", "Cu", "Cu", "Cu", "Zn", "Zn", "Zn", "Zn", "Zn", "Zn", "Zn", "Zn", "Zn", "P", "P", "In", "In", "In", "In", "P", "P", "P", "P", "In", "In", "In", "In", "P", "P", "P", "P", "In", "In", "In", "In", "P", "P", "P", "P", "In", "In", "In", "In", "P", "P", "P", "P", "In", "In", "In", "In", "P", "P", "P", "P", "In", "In", "In", "In", "P", "P", "P", "P", "In", "In", "In", "In", "P", "P", "P", "P", "In", "In", "In", "In", "P", "P", "P", "P", "Cu", "Cu", "Cu", "Cu", "Zn", "Zn", "Zn", "Zn", "Zn", "Zn", "Zn", "Zn", "Zn", "Cu", "Cu", "Cu", "Cu", "Cu", "Cu", "Cu", "Cu", "Cu", "Zn", "Zn", "Zn", "Zn", "Zn", "Zn", "Zn", "Zn", "Zn", "Cu", "Cu", "Cu", "Cu", "Cu", "Cu", "Cu", "Cu", "Cu"], "cartesian_positions_angstrom": [[6.967, 2.094, -16.436], [1.371, 2.094, -16.447], [6.998, 7.672, -16.415], [6.987, 4.821, -16.447], [1.34, 7.671, -16.426], [1.353, 4.822, -16.456], [4.179, 2.095, -16.317], [4.181, 7.639, -16.265], [4.178, 4.853, -16.295], [8.347, 6.224, -14.896], [8.35, 3.395, -14.769], [8.348, 0.792, -14.771], [5.662, 6.233, -14.797], [2.685, 6.236, -14.812], [5.619, 3.439, -14.72], [2.724, 3.438, -14.73], [2.726, 0.738, -14.743], [5.619, 0.739, -14.731], [1.361, 4.781, -13.197], [6.992, 4.776, -13.191], [1.357, 7.719, -13.234], [6.993, 7.722, -13.228], [4.167, 4.748, -13.222], [4.17, 7.757, -13.243], [7.01, 2.079, -13.006], [1.338, 2.079, -13.008], [4.168, 2.078, -13.059], [8.351, 6.259, -11.726], [4.174, 6.263, -11.494], [5.798, 2.081, -10.613], [2.532, 2.076, -10.613], [2.095, 6.256, -10.048], [6.252, 6.26, -10.049], [6.257, 0.144, -8.874], [6.256, 4.026, -8.877], [2.096, 0.14, -8.873], [2.096, 4.021, -8.877], [4.175, 4.155, -7.372], [4.176, 8.364, -7.37], [0.0, 4.111, -7.397], [-0.0, 8.41, -7.395], [4.176, 6.259, -5.919], [4.176, 2.085, -5.885], [0.001, 6.26, -5.962], [0.0, 2.086, -5.868], [6.262, 2.087, -4.428], [6.262, 6.262, -4.428], [2.087, 2.087, -4.428], [2.087, 6.262, -4.428], [6.262, 4.174, -2.952], [6.262, 0.0, -2.952], [2.087, 4.174, -2.952], [2.087, 0.0, -2.952], [0.0, 8.349, -1.476], [0.0, 4.174, -1.476], [4.174, 8.349, -1.476], [4.174, 4.174, -1.476], [0.0, 2.087, 0.0], [0.0, 6.262, 0.0], [4.174, 2.087, 0.0], [4.174, 6.262, 0.0], [2.087, 6.262, 1.476], [2.087, 2.087, 1.476], [6.262, 6.262, 1.476], [6.262, 2.087, 1.476], [2.087, 0.0, 2.952], [2.087, 4.174, 2.952], [6.262, 0.0, 2.952], [6.262, 4.174, 2.952], [4.174, 4.174, 4.428], [4.174, 8.349, 4.428], [0.0, 4.174, 4.428], [0.0, 0.0, 4.428], [4.177, 6.263, 5.884], [4.178, 2.085, 5.884], [-0.002, 6.265, 5.932], [-0.002, 2.083, 5.932], [6.233, 2.089, 7.386], [6.233, 6.263, 7.385], [2.116, 2.089, 7.378], [2.116, 6.261, 7.378], [2.169, 4.174, 8.845], [2.164, 8.349, 8.866], [6.196, 4.176, 8.855], [6.167, 8.349, 8.878], [0.012, 4.177, 10.181], [-0.006, -0.0, 10.195], [4.178, 4.178, 10.458], [4.151, 8.351, 10.534], [0.02, 6.236, 11.67], [0.014, 2.116, 11.667], [4.167, 2.16, 12.076], [4.174, 6.197, 12.077], [6.376, 1.358, 12.487], [6.382, 6.994, 12.488], [1.948, 1.342, 12.602], [1.956, 7.01, 12.596], [0.048, 5.547, 13.964], [0.046, 2.814, 13.957], [2.946, 2.834, 14.262], [2.95, 5.53, 14.272], [0.025, 8.348, 13.937], [5.574, -0.002, 14.363], [2.94, 8.346, 14.387], [5.539, 2.822, 14.256], [5.539, 5.534, 14.26], [1.366, 4.177, 15.619], [7.102, 4.175, 15.631], [1.358, 1.437, 15.674], [1.356, 6.918, 15.694], [4.255, 4.174, 15.914], [7.106, 6.916, 15.729], [7.107, 1.436, 15.712], [4.262, 1.4, 15.976], [4.265, 6.956, 15.99], [0.072, 2.805, 17.397], [0.075, 8.371, 17.376], [0.072, 5.527, 17.397], [5.751, 2.802, 17.413], [5.774, 8.362, 17.401], [5.755, 5.539, 17.418], [2.733, 2.794, 17.382], [2.711, 8.362, 17.365], [2.731, 5.548, 17.386], [7.075, 1.404, 19.066], [7.096, 6.964, 19.019], [7.087, 4.156, 19.082], [4.232, 1.386, 18.863], [4.232, 6.964, 18.836], [4.229, 4.176, 18.878], [1.43, 1.401, 19.059], [1.41, 6.966, 19.012], [1.42, 4.158, 19.066]]}, "structure_relaxed_in_r2scan": {"lattice_angstrom": [[8.349, 0.0, 0.0], [0.0, 8.349, 0.0], [-4.103, 3.427, 36.896]], "species": ["Zn", "Zn", "Zn", "Zn", "Zn", "Zn", "Zn", "Zn", "Zn", "Cu", "Cu", "Cu", "Cu", "Cu", "Cu", "Cu", "Cu", "Cu", "Zn", "Zn", "Zn", "Zn", "Zn", "Zn", "Zn", "Zn", "Zn", "P", "P", "In", "In", "In", "In", "P", "P", "P", "P", "In", "In", "In", "In", "P", "P", "P", "P", "In", "In", "In", "In", "P", "P", "P", "P", "In", "In", "In", "In", "P", "P", "P", "P", "In", "In", "In", "In", "P", "P", "P", "P", "In", "In", "In", "In", "P", "P", "P", "P", "In", "In", "In", "In", "P", "P", "P", "P", "In", "In", "In", "In", "P", "P", "P", "P", "Cu", "Cu", "Cu", "Cu", "Zn", "Zn", "Zn", "Zn", "Zn", "Zn", "Zn", "Zn", "Zn", "Cu", "Cu", "Cu", "Cu", "Cu", "Cu", "Cu", "Cu", "Cu", "Zn", "Zn", "Zn", "Zn", "Zn", "Zn", "Zn", "Zn", "Zn", "Cu", "Cu", "Cu", "Cu", "Cu", "Cu", "Cu", "Cu", "Cu"], "cartesian_positions_angstrom": [[6.949, 2.127, -16.421], [1.388, 2.126, -16.433], [7.002, 7.689, -16.394], [6.988, 4.842, -16.413], [1.335, 7.689, -16.406], [1.349, 4.842, -16.424], [4.178, 2.131, -16.315], [4.179, 7.652, -16.266], [4.178, 4.869, -16.271], [8.348, 6.251, -14.883], [8.35, 3.403, -14.785], [8.348, 0.812, -14.796], [5.669, 6.262, -14.801], [2.674, 6.262, -14.814], [5.615, 3.435, -14.712], [2.728, 3.436, -14.723], [2.761, 0.748, -14.75], [5.583, 0.749, -14.737], [1.367, 4.76, -13.197], [6.985, 4.756, -13.192], [1.357, 7.774, -13.224], [6.995, 7.776, -13.22], [4.167, 4.754, -13.23], [4.167, 7.742, -13.239], [7.034, 2.083, -13.013], [1.315, 2.082, -13.014], [4.169, 2.094, -13.006], [8.351, 6.257, -11.787], [4.176, 6.252, -11.492], [5.798, 2.047, -10.627], [2.535, 2.045, -10.626], [2.095, 6.236, -10.047], [6.255, 6.237, -10.047], [6.259, 0.124, -8.877], [6.259, 4.0, -8.888], [2.091, 0.121, -8.875], [2.09, 3.999, -8.887], [4.175, 4.148, -7.391], [4.176, 8.347, -7.38], [-0.0, 4.098, -7.406], [0.0, 8.4, -7.398], [4.174, 6.247, -5.915], [4.175, 2.078, -5.891], [-0.0, 6.25, -5.963], [-0.0, 2.078, -5.866], [6.262, 2.087, -4.428], [6.262, 6.262, -4.428], [2.087, 2.087, -4.428], [2.087, 6.262, -4.428], [6.262, 4.174, -2.952], [6.262, 0.0, -2.952], [2.087, 4.174, -2.952], [2.087, 0.0, -2.952], [0.0, 8.349, -1.476], [0.0, 4.174, -1.476], [4.174, 8.349, -1.476], [4.174, 4.174, -1.476], [0.0, 2.087, 0.0], [0.0, 6.262, 0.0], [4.174, 2.087, 0.0], [4.174, 6.262, 0.0], [2.087, 6.262, 1.476], [2.087, 2.087, 1.476], [6.262, 6.262, 1.476], [6.262, 2.087, 1.476], [2.087, 0.0, 2.952], [2.087, 4.174, 2.952], [6.262, 0.0, 2.952], [6.262, 4.174, 2.952], [4.174, 4.174, 4.428], [4.174, 8.349, 4.428], [0.0, 4.174, 4.428], [0.0, 0.0, 4.428], [4.178, 6.265, 5.876], [4.178, 2.09, 5.876], [0.001, 6.267, 5.928], [0.001, 2.088, 5.93], [6.232, 2.106, 7.383], [6.233, 6.273, 7.381], [2.122, 2.106, 7.376], [2.121, 6.273, 7.375], [2.174, 4.193, 8.85], [2.178, 8.366, 8.852], [6.193, 4.193, 8.861], [6.168, 8.366, 8.86], [0.013, 4.195, 10.178], [0.001, 0.021, 10.172], [4.179, 4.204, 10.478], [4.166, 8.372, 10.534], [0.027, 6.277, 11.655], [0.022, 2.13, 11.649], [4.181, 2.171, 12.084], [4.186, 6.242, 12.102], [6.405, 1.388, 12.535], [6.411, 6.978, 12.562], [1.95, 1.377, 12.618], [1.957, 6.985, 12.639], [0.039, 5.552, 13.97], [0.037, 2.81, 13.957], [2.951, 2.794, 14.317], [2.94, 5.529, 14.317], [0.031, 8.334, 13.99], [5.588, 0.005, 14.437], [2.905, 8.352, 14.456], [5.528, 2.79, 14.308], [5.54, 5.531, 14.308], [1.35, 4.16, 15.646], [7.108, 4.16, 15.661], [1.323, 1.448, 15.698], [1.343, 6.884, 15.733], [4.248, 4.173, 15.927], [7.111, 6.888, 15.762], [7.129, 1.446, 15.732], [4.256, 1.379, 16.007], [4.256, 6.939, 16.022], [0.068, 2.783, 17.43], [0.07, 8.362, 17.382], [0.067, 5.495, 17.437], [5.729, 2.788, 17.41], [5.774, 8.352, 17.395], [5.755, 5.505, 17.426], [2.747, 2.781, 17.379], [2.701, 8.352, 17.361], [2.723, 5.511, 17.396], [7.055, 1.374, 19.051], [7.077, 6.951, 18.99], [7.074, 4.115, 19.063], [4.229, 1.342, 18.837], [4.229, 6.937, 18.81], [4.225, 4.161, 18.887], [1.442, 1.375, 19.043], [1.421, 6.951, 18.982], [1.426, 4.116, 19.048]]}}], "notes_on_the_results": {"notes": ["in cells 1 and 3 the two interfaces together are rich in the semiconductor's anions, as the search could choose among a face's endings and add atoms; a real contact with fewer to draw on could have another barrier", "the search could add or remove atoms at the chemical potentials given, as if from a reservoir, and the interface energy includes what that gained; had the two crystals been their only source, with pure elements left over, the same cells would give 1.02 J/m², or less if those elements reacted in turn"]}, "run_times": ["structure search with the learned potential PET-MAD, 5 runs (133 to 177 atoms): 594 to 1,058 s each on 16 vCPUs (AMD EPYC, Intel Xeon).", "r²SCAN relaxation in our DFT code, 4 runs (133 to 177 atoms): 168 to 234 s each on 16 vCPUs (AMD EPYC, Intel Xeon).", "r²SCAN single point in our DFT code (135 atoms): 1,306 s on 16 vCPUs (AMD EPYC).", "r²SCAN single point in our DFT code, 2 runs (133 to 147 atoms): 264 to 282 s each on 16 vCPUs (AMD EPYC, Intel Xeon).", "r²SCAN single point in our DFT code (177 atoms): 211 s on 60 vCPUs (AMD EPYC)."]}